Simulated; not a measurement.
{"formula": "Pd8InSn2", "space_group": "C2/m", "property": "electric field gradients and quadrupole couplings", "method": {"name": "r²SCAN", "program": "our DFT code", "known_error": "In our tests on 74 crystals, 83 quadrupole couplings of various elements lay typically 10% from the measured ones, and within 25% four times in five, though small ones can be far off."}, "notes": ["The gradients are for atoms at rest. Vzz is the tensor's principal value of largest size. A coupling is the size of eQVzz/h, for the isotope's tabulated quadrupole moment Q (Stone, IAEA, INDC(NDS)-0833, 2021). A site's number counts its element's sites in the structure's order.", "Spin–orbit coupling is left out, which can move the gradients at and beside In and Sn. In our tests it moved some heavy elements' by next to nothing, and Bi's in Bi₂Se₃ by over half."], "caution": "Some of these results are doubtful; see the notes after them.", "values": {"sites": {"Pd1": {"Vzz_1e21_V_per_m2": 2.77, "asymmetry": 0.22, "isotope": "105Pd", "quadrupole_coupling_size_MHz": 44.2, "highest_NQR_line_MHz": 13.1}, "Pd2": {"Vzz_1e21_V_per_m2": 2.12, "asymmetry": 0.31, "isotope": "105Pd", "quadrupole_coupling_size_MHz": 33.8, "highest_NQR_line_MHz": 9.95}, "Pd3": {"Vzz_1e21_V_per_m2": -6.08, "asymmetry": 0.7, "isotope": "105Pd", "quadrupole_coupling_size_MHz": 97.1, "highest_NQR_line_MHz": 27.0}, "Pd4": {"Vzz_1e21_V_per_m2": 3.85, "asymmetry": 0.16, "isotope": "105Pd", "quadrupole_coupling_size_MHz": 61.5, "highest_NQR_line_MHz": 18.4}, "In": {"Vzz_1e21_V_per_m2": -6.6, "asymmetry": 0.07, "Vzz_axis": "at 34° to its shortest bond (to Pd)", "isotope": "115In", "quadrupole_coupling_size_MHz": 123, "highest_NQR_line_MHz": 20.5}, "Sn": {"Vzz_1e21_V_per_m2": 9.18, "asymmetry": 0.91}}}, "structure": {"cell": {"a": 14.47, "b": 4.11, "c": 6.396, "beta": 108.43}, "sites": [["Pd", "4i", 0.0925, 0, 0.4608], ["Pd", "4i", 0.1746, 0, 0.9227], ["Pd", "4i", 0.3461, 0, 0.7799], ["Pd", "4i", 0.4648, 0, 0.2642], ["In", "2a", 0, 0, 0], ["Sn", "4i", 0.2911, 0, 0.3336]], "relaxed_in": "r²SCAN", "starting_structure": "a calculated one from the Alexandria database"}, "ground_state": {"method": "r²SCAN", "program": "our DFT code", "energy_above_hull_meV_per_atom": 54, "magnetic_order": "none"}, "notes_on_the_results": {"notes": ["By Löwdin's projections, In's p orbital along the axis of Vzz holds 0.76 electrons, and the two across it 0.69 each on average. These counts move charge from anions to cations, so they compare only between sites with like neighbours, and to about 0.03 electron. In our tests an imbalance of under 0.2 electron followed the gradient poorly.", "The gradient at Pd1, Pd2, Pd3 and Pd4 is what is left of large parts that cancel. In our repeats of gradients over 0.3 × 10²¹ V/m² that passed our other checks, our DFT code's and VASP's sizes differed by over a quarter at 3 of 36 sites of Pd and 12 of 55 of Pt.", "At Pd1, Pd2, Pd3, Pd4 and Sn, a coarser mesh of k-points may change the gradient by up to a quarter, or by 0.04 × 10²¹ V/m² where it is small.", "Where the asymmetry is near 1, Vzz's sign and axis say little.", "The remaining notes are on the crystal's structure and ground state.", "Another structure of this formula, one from Alexandria in space group Immm, lies 28 meV per atom below the crystal."]}, "run_times": {"this_property": ["Our DFT code, r²SCAN single point with electric field gradients, 2 runs (11 atoms): 21 s (512 k-points) and 42 s (1,152 k-points) on 16 vCPUs (Intel Xeon).", "Our DFT code, r²SCAN single point (11 atoms, 512 k-points): 34 s on 16 vCPUs (Intel Xeon).", "Together these used 26 vCPU-minutes."]}}